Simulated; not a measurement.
{"formula": "Tl2SrFe3F12", "space_group": "C2/m", "property": "magnetic ground state among collinear orders", "method": {"name": "r²SCAN+U (U = 2.5 eV on Fe)", "program": "dft", "known_error": "On oxides and halides with a U in our tests, it told rightly whether a magnet has a net moment or is an antiferromagnet in 158 of 184, missed measured ordered moments by 0.3 μB on average, and gave an order to 10 of 11 that really have none. Its competing phases and elements may have used any of our builds. Put on one zero, their energies agreed within 0.13 meV per atom in nine of ten, but about one magnetic run in fifty ended in another state."}, "notes": ["The moments are spins alone, and a site's is that within a sphere whose radius is about 0.4 of its atom's shortest bond.", "A label such as Fe2 counts that element's sites, in the structure's order.", "The values with spin–orbit coupling rest on a further run, with no atom moved and the spins started along c. All the others leave it out.", "In our tests on five chlorides and bromides, the gap in r²SCAN with a U was up to 1.5 eV too narrow. We have tested no fluoride, whose gap may be several eV too narrow.", "With a U, an order of the d orbitals can distort a crystal far more than it really does."], "caution": "Some of these results are doubtful; see the notes after them.", "values": {"magnetic_order": "ferrimagnetic", "kind_of_order_is_decided_in_this_method": false, "net_moment_μB_per_formula_unit": 4.0, "magnetisation_T": 0.17, "site_moments_μB": {"Fe2": [4.04, -4.04], "Fe1": 3.43, "F3": [0.11, -0.07], "F1": 0.04, "F4": [0.1, -0.1]}, "with_spin_orbit": {"sizes_of_spin_moments_μB": {"Fe": {"from": 3.43, "to": 4.05}}, "net_spin_moment_μB_per_formula_unit": 4.0}, "without_it_on_the_same_k_points": {"sizes_of_spin_moments_μB": {"Fe": {"from": 3.44, "to": 4.05}}, "net_spin_moment_μB_per_formula_unit": 4.0}, "list_of_orders": [{"order": "spins opposed in all of the Fe2–Fe2 pairs at 3.79 Å, half of the Fe1–Fe2 pairs at 3.83 Å, none of the Fe2–Fe2 pairs at 5.95 Å and all at 6.65 Å", "energy_meV_per_magnetic_atom": -33}, {"order": "the ground state's order (spins opposed in all of the Fe2–Fe2 pairs at 3.79 Å, half of the Fe1–Fe2 pairs at 3.83 Å, all of the Fe2–Fe2 pairs at 5.95 Å and all at 6.65 Å)", "energy_meV_per_magnetic_atom": -33}, {"order": "spins opposed in all of the Fe2–Fe2 pairs at 3.79 Å, half of the Fe1–Fe2 pairs at 3.83 Å, all of the Fe2–Fe2 pairs at 5.95 Å and none at 6.65 Å", "energy_meV_per_magnetic_atom": -33}, {"order": "parallel spins", "energy_meV_per_magnetic_atom": 0}]}, "structure": {"cell": {"a": 11.91, "b": 7.586, "c": 7.117, "beta": 119.61}, "sites": [["Tl", "4i", 0.3758, 0, 0.6018], ["Sr", "2a", 0, 0, 0], ["Fe", "2c", 0, 0, 0.5], ["Fe", "4e", 0.25, 0.25, 0], ["F", "4i", 0.1315, 0, 0.4107], ["F", "4i", 0.2712, 0, 0.0886], ["F", "8j", 0.0894, 0.1879, 0.7486], ["F", "8j", 0.1502, 0.2722, 0.1424]], "relaxed_in": "r²SCAN+U (U = 2.5 eV on Fe)", "starting_structure": "a calculated one from the Alexandria database"}, "ground_state": {"method": "r²SCAN+U", "program": "dft", "energy_above_hull_meV_per_atom": 17}, "notes_on_the_results": {"notes": ["By their coarse meshes of k-points, the list's energies can be several meV off.", "The crystal's relaxation began in space group R-3m with 18 atoms in the primitive cell, and didn't keep that symmetry.", "The magnetic order is undecided, since the lowest states are too close to rank with confidence. One of them has opposed spins and no net moment, and the values are for another. Spins are opposed in all of the Fe2–Fe2 pairs at 3.79 Å and in half of the Fe1–Fe2 pairs at 3.83 Å. The pairs that F bridges at over 140° are Fe–F–Fe at 3.79 Å (148°), all opposed; and Fe–F–Fe at 3.83 Å (143 to 144°), half opposed.", "This is the lowest state found from 11 collinear starts. The list's distances and energies, per Fe, are from rougher runs with fewer k-points, on the structure relaxed from parallel spins. With the two compared states relaxed and with the full k-points, this state lies 34 meV per Fe below parallel spins. The list leaves out further states, from −32 up.", "The electrons with a U may settle in several states, and this is the lowest that a search found in this cell. The orbitals with a U have less symmetry than the starting structure, and the atoms were free to follow."]}}